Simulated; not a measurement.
{"formula": "Tc", "space_group": "P6_3/mmc", "property": "sound speeds, the Debye temperature, and rough estimates of the thermal conductivity", "method": {"name": "Christoffel's equation for sound, starting from the crystal as relaxed in PBE", "program": "dft", "run_in": "PBE", "by_quantity": ["Debye temperature, longitudinal speed of sound, transverse speed of sound: PBE, from the elastic constants"], "in_general": "The elastic constants, from strained cells in the ground state's own method, give the speeds and the Debye temperature. Cahill's model gives the conductivity of a glass, and Slack's formula a rough one for the crystal, with no scattering calculated and the anharmonicity guessed from Poisson's ratio. In our test on 51 measured crystals, with r²SCAN's elastic constants, Slack's was typically off by a factor of 2.6, either way. The ground state's own program gives the stresses. Our own scripts fit the elastic constants to them, and apply the published formulas."}, "values": {"longitudinal_sound_speed_of_a_polycrystal_in_km/s": 6.52, "shear_sound_speed_of_a_polycrystal_in_km/s": 3.46, "Debye_mean_of_the_sound_speeds_in_km/s": 3.86, "highest_sound_speed_in_any_direction_in_km/s": 6.97, "lowest_sound_speed_in_any_direction_in_km/s": 3.29, "acoustic_impedance_of_a_polycrystal_in_MRayl": 73.5, "Debye_temperature_from_the_elastic_constants_in_K": 472, "least_lattice_thermal_conductivity_at_300_K_by_Cahill's_model_in_W/(m_K)": 1.07, "lattice_thermal_conductivity_at_300_K_by_Slack's_formula_in_W/(m_K)": null}, "structure": {"cell": {"a": 2.752, "c": 4.402}, "sites": [["Tc", "2c", "1/3", "2/3", 0.25]], "relaxed_in": "PBE", "starting_structure": "a measured one from the Crystallography Open Database"}, "notes_on_the_results": {"notes": ["Sound, from the elastic constants by the DFT code's PBE: in a polycrystal 6.52 km/s lengthwise and 3.46 in shear, from a bulk modulus of 299 GPa, a shear modulus of 135 GPa and a density of 11.26 g/cm³. Its acoustic impedance is 73.5 MRayl.", "The three waves' speeds in km/s are 6.57, 3.38 and 3.29 along a; 6.97, 3.29 and 3.29 along c. Over all directions they range from 3.29 to 6.97.", "Debye temperature: 472 K, from a mean speed of 3.86 km/s, which is over the single crystal's directions and weights the slowest waves most.", "Cahill's model gives 1.07 W/(m K) at 300 K for the conductivity that its lattice would have as a glass, which is roughly the least that it could have.", "In PBE it is a metal, whose electrons carry and scatter heat, so Slack's estimate is left out."]}, "run_times": {"this_calculation": ["PBE relaxation in a fixed cell for the elastic constants, 2 runs (2 atoms, 17,100 k-points, 1 step): 7 to 8 s each on 4 vCPUs (AMD EPYC).", "PBE relaxation in a fixed cell for the elastic constants, 2 runs (2 atoms, 17,100 k-points, 7 steps): 43 to 64 s each on 16 vCPUs.", "Together these used 30 vCPU-minutes."]}}